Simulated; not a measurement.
{"material": "amorphous Zn₄₆Sn₃₅Mg₁₉ oxide", "family": "amorphous oxide semiconductors", "design": {"base": "Zn", "second": "Sn", "second_percent": 35, "third": "Mg", "third_percent": 19, "fourth": null, "fourth_percent": 0}, "nominal_atomic_percent": {"Mg": 8.09, "O": 57.45, "Sn": 14.89, "Zn": 19.57}, "method": "One cell of this glass, which learned potentials quenched from the melt and DFT then relaxed. One cell's values scatter about the glass's. Springs kept the hot anions from pairing. So fast a quench leaves more disorder than a real glass has, and the composition may really crystallise or unmix. VASP then calculated the cells in r²SCAN+rVV10 at one k-point, without spin. A cell counts as relaxed if no force is over 0.15 eV/Å. A learned potential proposes how the ions follow a strain or a field, and directions in which it slides are pinned. That can leave one cell's modulus a fifth too high. The moduli are Voigt's averages, an upper bound. Neighbours are counted within 1.32 times the cation's usual distance to its three nearest anions, and their means are over the cations. The mean bond length averages each kind of bond's median. The formation energy is from the elements' crystals and molecules, whose runs had their own cutoff and k-meshes, with no correction. The electrons' responses are plain r²SCAN's. ε∞ is from our DFT code, by perturbation theory on a 3×3×3 mesh, with the cells as VASP had relaxed them. The ions' part of κ is VASP's, with Born charges from a finite field at one k-point. The spectrum is VASP's, of independent electrons on a 3×3×3 mesh, with the empty bands raised by HSE06's shift. Tauc's line is fitted where α is 30,000 to 200,000 per cm, and no gap is given where it ends well below the cells' lowest transitions. The index is at 633 nm, from our DFT code's ε∞, with that spectrum's dispersion.", "check_against_measurements": {"summary": "Against measurements on dense films and bulk glasses of oxides and oxynitrides, this method's mean error, and its root-mean-square error in a change, were: density 1% low and 5% (45 cases); Young's modulus 18% low and 21% (29 cases); index 1% high and 3% (34 cases); dielectric constant κ 3% low and 37% (76 cases); Tauc gap 13% low and 23% (31 cases, and 1 with no value). Over amorphous materials of all sorts, they were 1% high and 2% for 50 bond lengths, and 1% high and 13% for 53 coordination numbers. No formation energy or thermal conductivity was compared. Those cases had ε∞ from VASP's finite field at one k-point, so the index and κ with our DFT code's ε∞ haven't been compared with measurements.", "properties": {"density": {"bar": "met", "least_change_taken_as_resolved": "12%"}, "Young's modulus": {"bar": "missed, with an error in a change of 21% (23% among films), against a bar of 11% and 64% for predicting no change", "least_change_taken_as_resolved": "26%"}, "refractive index": {"bar": "missed, with an error in a change of 4.1% among films, against a bar of 3.5% and 19% for predicting no change", "least_change_taken_as_resolved": "7%"}, "dielectric constant κ": {"bar": "missed, with an error in a change of 37% (45% among films), against a bar of 15% and 90% for predicting no change", "least_change_taken_as_resolved": "57%"}, "mean bond length": {"bar": "missed, with an error in a change of 2.7% among films, against a bar of 2% and 22% for predicting no change", "least_change_taken_as_resolved": "4%"}, "mean coordination number": {"bar": "missed, with an error in a change of 13% (15% among films), against a bar of 10% and 69% for predicting no change", "least_change_taken_as_resolved": "17%"}}}, "atoms_in_the_cell": {"Mg": 8, "O": 57, "Sn": 15, "Zn": 19}, "density_g_per_cm3": 5.765, "youngs_modulus_gpa": 111.313, "mean_coordination": 5.143, "mean_bond_length_angstrom": 2.046, "formation_energy_ev_per_atom": -1.878, "static_dielectric_constant": 15.033, "refractive_index": 2.05, "bulk_modulus_gpa": 113.61, "shear_modulus_gpa": 41.637, "electronic_dielectric_constant": 4.022, "hse06_gap_between_levels_at_gamma_ev": 2.53, "failures": [], "structure_from_the_learned_potential": {"cubic_cell_side_angstrom": 10.614, "positions_angstrom": {"Mg": [[2.089, 4.228, 4.799], [0.069, 6.449, 9.792], [5.61, 3.596, 8.697], [5.57, 5.808, 0.013], [7.765, 6.229, 3.85], [5.534, 9.091, 0.644], [5.873, 1.881, 0.472], [10.398, 1.407, 2.884]], "O": [[10.082, 1.261, 6.959], [0.685, 8.482, 2.331], [0.143, 7.703, 5.033], [9.45, 2.04, 4.518], [8.912, 6.804, 8.389], [3.163, 5.791, 5.918], [5.805, 4.081, 6.817], [1.296, 9.352, 9.509], [1.983, 0.392, 6.761], [1.934, 6.763, 10.485], [7.118, 3.78, 4.398], [1.686, 1.326, 9.293], [4.476, 3.36, 4.152], [1.754, 5.292, 3.026], [4.345, 4.972, 1.389], [3.238, 9.412, 1.092], [9.901, 2.811, 1.556], [0.318, 4.432, 5.654], [0.787, 5.848, 8.036], [7.236, 8.192, 10.42], [9.334, 0.215, 9.313], [4.075, 4.896, 9.221], [7.274, 1.43, 6.743], [6.832, 1.996, 9.28], [6.008, 8.729, 2.564], [9.935, 8.977, 7.444], [8.671, 3.766, 7.146], [4.99, 8.788, 5.556], [8.435, 5.953, 5.735], [6.832, 4.986, 9.34], [2.281, 3.544, 7.245], [10.052, 3.042, 9.188], [0.647, 10.459, 4.08], [6.401, 0.184, 1.025], [6.65, 3.182, 1.626], [4.769, 7.54, 10.252], [4.304, 2.199, 9.225], [6.852, 9.4, 7.969], [8.135, 9.494, 4.937], [3.515, 0.307, 3.601], [0.968, 0.662, 1.292], [9.165, 4.899, 3.215], [8.625, 7.677, 2.888], [9.008, 10.478, 2.569], [4.633, 1.318, 6.577], [6.176, 6.882, 7.038], [3.928, 2.012, 1.192], [6.934, 5.833, 1.63], [2.922, 8.079, 3.99], [1.631, 3.916, 0.439], [9.612, 5.537, 0.608], [6.206, 0.874, 4.286], [1.596, 2.516, 3.912], [9.786, 8.175, 10.529], [4.305, 10.026, 9.311], [3.267, 7.589, 7.918], [5.712, 6.09, 4.047]], "Sn": [[3.032, 1.787, 7.77], [9.123, 3.981, 4.995], [0.477, 10.498, 8.087], [0.535, 2.308, 0.084], [2.751, 5.535, 7.914], [5.976, 2.536, 5.487], [7.59, 5.497, 7.583], [8.573, 1.971, 8.291], [2.218, 9.689, 2.871], [8.399, 7.088, 1.02], [9.822, 9.002, 3.8], [7.037, 10.405, 2.834], [2.973, 8.365, 9.868], [8.559, 8.837, 8.977], [5.666, 4.416, 2.826]], "Zn": [[8.604, 0.657, 5.569], [3.258, 2.138, 3.006], [3.271, 7.882, 5.972], [5.429, 8.004, 8.47], [5.799, 0.497, 8.312], [0.166, 4.597, 2.117], [0.198, 3.966, 7.554], [10.128, 7.019, 6.714], [1.298, 6.91, 3.797], [3.295, 0.565, 0.071], [2.542, 5.7, 1.298], [5.121, 5.622, 5.83], [4.563, 10.576, 5.114], [4.87, 7.845, 3.726], [6.857, 8.615, 6.114], [3.502, 3.556, 0.055], [0.233, 9.589, 0.635], [8.337, 4.056, 1.417], [0.868, 1.418, 5.333]]}}, "structure_relaxed_by_dft": {"cubic_cell_side_angstrom": 10.595, "positions_angstrom": {"Mg": [[2.098, 4.231, 4.789], [0.068, 6.438, 9.78], [5.598, 3.592, 8.684], [5.568, 5.814, 0.008], [7.75, 6.222, 3.849], [5.536, 9.063, 0.654], [5.87, 1.867, 0.472], [10.376, 1.405, 2.881]], "O": [[10.068, 1.264, 6.953], [0.684, 8.459, 2.328], [0.161, 7.696, 5.034], [9.437, 2.038, 4.51], [8.895, 6.786, 8.391], [3.147, 5.784, 5.906], [5.801, 4.072, 6.809], [1.272, 9.318, 9.485], [1.984, 0.369, 6.752], [1.931, 6.748, 10.46], [7.112, 3.772, 4.388], [1.679, 1.309, 9.283], [4.463, 3.364, 4.155], [1.768, 5.279, 3.023], [4.345, 4.962, 1.38], [3.241, 9.402, 1.082], [9.88, 2.801, 1.553], [0.325, 4.429, 5.645], [0.781, 5.841, 8.026], [7.218, 8.169, 10.417], [9.313, 0.207, 9.305], [4.082, 4.896, 9.205], [7.259, 1.418, 6.734], [6.816, 1.999, 9.265], [5.997, 8.715, 2.572], [9.902, 8.959, 7.42], [8.651, 3.756, 7.132], [4.975, 8.768, 5.572], [8.424, 5.952, 5.729], [6.829, 4.963, 9.339], [2.276, 3.535, 7.248], [10.031, 3.033, 9.182], [0.646, 10.449, 4.076], [6.412, 0.17, 1.01], [6.646, 3.166, 1.624], [4.757, 7.539, 10.224], [4.292, 2.204, 9.216], [6.841, 9.377, 7.957], [8.116, 9.48, 4.917], [3.509, 0.316, 3.593], [0.975, 0.657, 1.305], [9.157, 4.902, 3.207], [8.612, 7.67, 2.891], [9.005, 10.455, 2.548], [4.617, 1.324, 6.559], [6.163, 6.863, 7.027], [3.937, 2.007, 1.194], [6.917, 5.822, 1.635], [2.915, 8.078, 3.98], [1.637, 3.907, 0.438], [9.604, 5.514, 0.607], [6.189, 0.881, 4.266], [1.58, 2.523, 3.896], [9.77, 8.154, 10.517], [4.272, 10.024, 9.253], [3.246, 7.583, 7.902], [5.703, 6.079, 4.044]], "Sn": [[3.025, 1.774, 7.761], [9.114, 3.979, 4.984], [0.467, 10.468, 8.068], [0.535, 2.3, 0.088], [2.745, 5.529, 7.905], [5.967, 2.531, 5.477], [7.576, 5.483, 7.575], [8.555, 1.97, 8.277], [2.211, 9.684, 2.856], [8.39, 7.068, 1.029], [9.814, 8.987, 3.802], [7.035, 10.384, 2.83], [2.96, 8.36, 9.852], [8.538, 8.81, 8.967], [5.664, 4.408, 2.82]], "Zn": [[8.592, 0.656, 5.556], [3.25, 2.146, 2.998], [3.23, 7.885, 5.959], [5.389, 8.01, 8.423], [5.8, 0.492, 8.277], [0.18, 4.579, 2.121], [0.195, 3.955, 7.545], [10.113, 6.988, 6.698], [1.292, 6.9, 3.774], [3.285, 0.579, 0.062], [2.549, 5.698, 1.295], [5.103, 5.611, 5.82], [4.551, 10.549, 5.106], [4.859, 7.826, 3.734], [6.854, 8.588, 6.101], [3.508, 3.557, 0.056], [0.21, 9.582, 0.636], [8.323, 4.05, 1.379], [0.871, 1.422, 5.329]]}}, "run_times": ["r²SCAN response to a field in our DFT code, 4 runs (99 to 101 atoms): 24 to 31 s each on one H100."]}